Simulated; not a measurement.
{"formula": "Ca2SiS4", "space_group": "Pnma", "property": "vacancy", "of": {"defect": "Si vacancy", "charge": 0}, "method": {"name": "r²SCAN supercell, relaxed in a fixed cell", "program": "dft", "known_error": "In 25 pure metals the vacancy's energy was 0.3 eV from the measured one on average and up to 1.1 eV off, and five vacancies other than O's in compounds with a gap were 0.2 to 1.1 eV too low; no alloy or metallic compound was checked, and of magnetic compounds only two oxides, whose O vacancies were 0.3 and 0.9 eV too high."}, "notes": ["It is in a supercell of 84 atoms that repeats every 10.3 Å.", "In the compound the chemical potential of Si is at most its element's, and wherever it is lower, the vacancy costs less by as much.", "Only the neutral defect was calculated, though in a crystal with a gap a charged one may cost less.", "The remaining notes are on the crystal's structure and ground state.", "The gap in r²SCAN is typically 20 to 30% too narrow, by our tests."], "caution": "Some of these results are doubtful; see the notes after them.", "values": {"formation_energy_with_its_atom_put_in_its_element_eV": 5.37, "element_as": "Si (space group Fd-3m)", "change_of_net_moment_muB": 0.0}, "structure": {"cell": {"a": 13.585, "b": 8.19, "c": 6.218}, "sites": [["Ca", "4a", 0, 0, 0], ["Ca", "4c", 0.227, 0.25, 0.4828], ["Si", "4c", 0.4067, 0.25, 0.9055], ["S", "4c", 0.0532, 0.25, 0.7223], ["S", "4c", 0.4074, 0.25, 0.2455], ["S", "8d", 0.167, 0.5438, 0.2688]], "relaxed_in": "r²SCAN", "starting_structure": "a calculated one from the Materials Project"}, "ground_state": {"method": "r²SCAN", "program": "dft", "energy_above_hull_meV_per_atom": 0, "magnetic_order": "none"}, "notes_on_the_results": {"notes": ["With no atom moved, it would take 9.16 eV in a run without spin, and perhaps far less with spin.", "Relaxing moves the nearest atoms: 4 S by between 1.05 Å inwards and 0.42 Å outwards. That counts only the distance from the site, and the whole move is up to 1.82 Å. The distances that shorten by 0.4 Å or more, to under 3.6 Å, are 2 S–S from 3.56 to 2.09 Å and 1 Ca–S from 5.34 to 3.57 Å.", "The crystal's gap in r²SCAN is 3.54 eV, and the vacancy leaves 2.0 electrons in it, about 0.3 eV above the valence band, and 6.0 electrons in it, about 0.9 eV above the valence band (from 0.7 to 1.1 eV in this cell), and 2.0 empty states in it, about 3.0 eV above the valence band.", "A learned potential (PET-OMat) gave DFT its first guess. It also pushed the atoms around this vacancy to look for other minima, and the lowest that it reached in that way led DFT to a higher form. Nine further starting structures for DFT had a new bond or two between the vacancy's anions, or one anion moved into the empty site. One of the first kind gave the lowest form. Also relaxed: the same site from a pushed guess, 0.05 eV higher (its largest move is S's 2.20 Å, its shortest new contact is S–S at 2.07 Å and its highest filled level lies about 0.9 eV above the valence band); the same site from a starting structure with bonded anions, 0.09 eV higher (its largest move is S's 1.82 Å, its shortest new contact is S–S at 2.08 Å and its highest filled level lies about 1.2 eV above the valence band); the same site from a starting structure with bonded anions, 0.34 eV higher (its largest move is S's 1.94 Å, its shortest new contact is S–S at 2.08 Å and its highest filled level lies about 1.1 eV above the valence band); the same site from a starting structure with an anion in the empty site, 0.43 eV higher; the same site from a starting structure with bonded anions, 0.63 eV higher; the same site from the undistorted crystal, 0.69 eV higher.", "The remaining notes are on the crystal's structure and ground state.", "Learned potentials relaxed some other structures of this formula and put them higher, and DFT didn't calculate them, so one may still be lower."]}, "run_times": {"this_property": ["The learned potential PET-OMat, relaxations of a supercell with a vacancy (83 atoms, 1 defect position): 85 s on 16 vCPUs (AMD EPYC).", "r²SCAN relaxation in a fixed cell, 12 runs (4 k-points): from 32 s (84 atoms, 6 steps) to 84 s (83 atoms, 14 steps) on 16 vCPUs (AMD EPYC), summing to 13 min.", "r²SCAN single point, 26 runs (83 atoms): from 24 s (4 k-points) to 50 s (12 k-points) on 16 vCPUs (AMD EPYC), summing to 17 min.", "r²SCAN single point, 2 runs (28 atoms): 16 s (12 k-points) and 32 s (36 k-points) on 4 vCPUs (AMD EPYC).", "Together these used 8.4 vCPU-hours.", "Its runs, timed or not, include those on the perfect crystal, but not any shared ones behind its element's energy."]}}